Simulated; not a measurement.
{"formula": "Y3PdPt2In2Sn", "space_group": "Amm2", "property": "relaxed structure and formation energy", "method": {"name": "r²SCAN", "program": "dft", "known_error": "On alloys and other crystals with few anions or none in our tests, it missed measured formation enthalpies by 0.05 eV per atom and volumes by 1.5% on average. Its competing phases and elements may have used any of our builds. Put on one zero, their energies agreed within 0.13 meV per atom in nine of ten, but about one magnetic run in fifty ended in another state."}, "notes": ["A learned potential took the relaxation's first steps, and DFT finished it. No distortion of lower symmetry was looked for, except any that an order of spins or orbitals brings, so the crystal may be unstable against one.", "The values with spin–orbit coupling rest on a further run, with no atom moved. All the others leave it out.", "The hull is built from a list of measured and predicted phases of these elements, in the same method. Most of those were relaxed by a learned potential and then loosely by DFT, which in a few left the potential's cell as it was.", "In our tests the cohesive energies of 22 transition metals missed by 0.4 eV per atom on average, and a compound carries its elements' errors in proportion.", "The states at the Fermi level are averaged over about 0.1 eV.", "A label such as Y1 counts that element's sites, in the structure's order.", "Our list of phases has no other structure of this formula, so none was compared.", "r²SCAN puts grey tin, the reference for Sn, about 0.1 eV per atom too far below white tin, the metal (against the real difference in Mehl et al., arXiv:2010.07168). So a metal's formation energy can be about 0.1 eV too high for each Sn atom, as our fit to measured intermetallics also finds, with a wide scatter. That changes its energy above the hull only where elemental Sn is a competing phase."], "values": {"formation_energy_eV_per_atom": -1.095, "energy_above_hull_meV_per_atom": 0, "cohesive_energy_eV_per_atom": 5.08, "band_gap_eV": 0.0, "states_at_fermi_level_per_eV_per_atom": 0.43, "unenhanced_sommerfeld_coefficient_mJ_per_K2_per_mol_of_atoms": 1.02, "density_g_per_cm3": 9.5, "volume_Å3_per_atom": 21.58, "magnetic_order": "none", "formation_energy_with_spin_orbit_eV_per_atom": -1.085, "band_gap_with_spin_orbit_eV": 0.0, "states_at_fermi_level_with_spin_orbit_per_eV_per_atom": 0.44, "dimensions_of_bonding": 3, "is_polar": true, "nearest_neighbours_Å": {"Pd–Sn": 2.73, "Pd–In": 2.77, "Pt–Sn": 2.87, "Y–Pt": 2.99}, "neighbours": {"Y1": "4 Pt at 3.00 Å, 2 Sn at 3.19 Å, 1 Pd at 3.19 Å and 4 In at 3.33 Å", "Y2": "4 Pt (2 at 2.99 and 2 at 3.01 Å), 1 Pd at 3.13 Å, 4 In (2 at 3.16 and 2 at 3.36 Å) and 2 Sn at 3.36 Å", "Pd": "2 Sn at 2.73 Å, 4 In at 2.77 Å and 3 Y (2 at 3.13 and 1 at 3.19 Å)", "Pt": "1 Sn at 2.87 Å, 2 In at 2.89 Å and 6 Y (2 at 2.99, 2 at 3.00 and 2 at 3.01 Å)", "In": "2 Pd at 2.77 Å, 2 Pt at 2.89 Å and 6 Y (2 at 3.16, 2 at 3.33 and 2 at 3.36 Å)", "Sn": "2 Pd at 2.73 Å, 2 Pt at 2.87 Å and 6 Y (2 at 3.19 and 4 at 3.36 Å)"}, "shortest_distances_of_other_pairs_Å": {"In–In": 3.44, "In–Sn": 3.48, "Y–Y": 3.8, "Pd–Pd": 3.8, "Pt–Pt": 3.8, "Sn–Sn": 3.8}, "lowest_mixture_of_other_formulas": [{"formula": "Y3PdPt2In3", "space_group": "P-62m", "share_of_atoms": 0.667, "formation_energy_eV_per_atom": -1.072, "structure_is_from": "OQMD"}, {"formula": "YPtSn", "space_group": "P-62m", "share_of_atoms": 0.222, "formation_energy_eV_per_atom": -1.183, "structure_is_by_analogy": true}, {"formula": "YPdSn", "space_group": "Pnma", "share_of_atoms": 0.111, "formation_energy_eV_per_atom": -0.989, "structure_is_from": "the Materials Project"}], "energy_above_that_mixture_meV_per_atom": -7}, "structure": {"cell": {"a": 3.797, "b": 13.279, "c": 7.705}, "sites": [["Y", "2a", 0, 0, 0], ["Y", "4d", 0, 0.2062, 0.3899], ["Pd", "2a", 0, 0, 0.5863], ["Pt", "4e", 0.5, 0.1664, 0.094], ["In", "4e", 0.5, 0.1296, 0.724], ["Sn", "2b", 0.5, 0, 0.3321]], "relaxed_in": "r²SCAN", "before_relaxation": {"source": "a calculated one from the Open Quantum Materials Database", "space_group": "Amm2", "cell": {"a": 3.831, "b": 13.346, "c": 7.724}, "sites": [["Y", "2a", 0, 0, 0], ["Y", "4d", 0, 0.2046, 0.3894], ["Pd", "2a", 0, 0, 0.5885], ["Pt", "4e", 0.5, 0.1662, 0.0938], ["In", "4e", 0.5, 0.1304, 0.7245], ["Sn", "2b", 0.5, 0, 0.3326]]}}, "notes_on_the_results": {"notes": ["The formation energy is relative to hcp Y (ferromagnetic in r²SCAN, unlike the real metal; the moments lower that metal by about 40 meV per Y atom), fcc Pd (ferromagnetic in r²SCAN, unlike the real metal; the moments lower that metal by about 10 meV per Pd atom), fcc Pt, tetragonal In and grey Sn.", "No lower state came from starting with parallel or opposed spins."]}, "run_times": {"relaxation_and_ground_state": ["The learned potential PET-MAD, first guess at the structure, which DFT may not use (9 atoms): 9 s on 4 vCPUs (AMD EPYC).", "r²SCAN single point, 9 runs (9 atoms): from 18 s (180 k-points, light settings) to 50 s (480 k-points) on 4 vCPUs (Intel Xeon), summing to 4.5 min.", "r²SCAN single point, 5 runs (spin-polarised, light settings): from 10 s (9 atoms, 168 k-points) to 30 s (18 atoms, 90 k-points) on 16 vCPUs, summing to 95 s.", "r²SCAN relaxation (9 atoms, 224 k-points, 6 steps): 11 s on 16 vCPUs (AMD EPYC).", "r²SCAN single point with band energies (9 atoms, 210 k-points, bands at 211 k-points): 17 s on 16 vCPUs (AMD EPYC).", "r²SCAN single point with density of states (9 atoms, 128 k-points, 1,024-point k-mesh for the density of states): 19 s on 16 vCPUs (Intel Xeon).", "r²SCAN+SOC single point with density of states (9 atoms, 128 k-points, 1,024-point k-mesh for the density of states): 31 s on 16 vCPUs (AMD EPYC).", "Together these used 65 vCPU-minutes."]}}